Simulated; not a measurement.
{"formula": "CaRh2Zn2", "space_group": "P4/mbm", "property": "electric field gradients and quadrupole couplings", "method": {"name": "r²SCAN", "program": "dft", "known_error": "In our tests on 74 crystals, 83 quadrupole couplings of various elements lay typically 10% from the measured ones, and within 25% four times in five, though small ones can be far off."}, "notes": ["The gradients are for atoms at rest. Vzz is the tensor's principal value of largest size. A coupling is the size of eQVzz/h, for the isotope's tabulated quadrupole moment Q (Stone, IAEA, INDC(NDS)-0833, 2021)."], "caution": "Some of these results are doubtful; see the notes after them.", "values": {"sites": {"Ca": {"Vzz_1e21_V_per_m2": 5.41, "asymmetry": 0.0, "isotope": "43Ca", "quadrupole_coupling_size_MHz": 5.33, "highest_NQR_line_MHz": 1.14}, "Rh": {"Vzz_1e21_V_per_m2": -6.59, "asymmetry": 0.55}, "Zn": {"Vzz_1e21_V_per_m2": -2.64, "asymmetry": 0.99, "isotope": "67Zn", "quadrupole_coupling_size_MHz": 7.8, "highest_NQR_line_MHz": 2.07}}}, "structure": {"cell": {"a": 7.267, "c": 3.003}, "sites": [["Ca", "2a", 0, 0, 0], ["Rh", "4h", 0.1649, 0.6649, 0.5], ["Zn", "4g", 0.3723, 0.8723, 0]], "relaxed_in": "r²SCAN", "starting_structure": "a calculated one from the Alexandria database"}, "ground_state": {"method": "r²SCAN", "program": "dft", "energy_above_hull_meV_per_atom": 95, "magnetic_order": "none"}, "notes_on_the_results": {"notes": ["At Ca and Rh, a coarser mesh of k-points may change the gradient by up to a quarter, or by 0.04 × 10²¹ V/m² where it is small.", "Where the asymmetry is near 1, Vzz's sign and axis say little."]}, "run_times": {"this_property": ["r²SCAN single point with electric field gradients (10 atoms, 2,432 k-points): 16 s on 16 vCPUs (AMD EPYC).", "r²SCAN single point with electric field gradients (10 atoms, 1,176 k-points): 29 s on 4 vCPUs (AMD EPYC).", "Together these used 6.2 vCPU-minutes."]}}